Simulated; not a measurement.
{"formula": "BiScWO6", "space_group": "P-31c", "property": "spin–orbit splittings at the band edges", "method": {"name": "r²SCAN with spin–orbit coupling", "program": "dft", "known_error": "In our tests on 11 semiconductors with no atom heavier than tellurium, r²SCAN's split-off energies were typically 5% under the measured ones (in Carrier and Wei, arXiv:cond-mat/0403409), while its gaps are usually too narrow, and its spin splittings have had only one test against measurement (Sakano et al., arXiv:1205.3005)."}, "notes": ["The bands, and so the gap, were made self-consistent with spin–orbit coupling, with no atom moved.", "The crystal has an inversion, which with time reversal keeps every level twofold, so no band's spins are split.", "The remaining notes are on the crystal's structure and ground state.", "The gap in r²SCAN is typically 20 to 30% too narrow, by our tests.", "With spin–orbit coupling a gap in r²SCAN is usually too narrow, so it needn't be nearer the real one than the gap without."], "structure": {"cell": {"a": 5.317, "c": 9.769}, "sites": [["Bi", "2b", 0, 0, 0], ["Sc", "2c", "1/3", "2/3", 0.25], ["W", "2d", "2/3", "1/3", 0.25], ["O", "12i", 0.0239, 0.377, 0.6402]], "relaxed_in": "r²SCAN", "starting_structure": "a calculated one from the Alexandria database"}, "values": {"r²SCAN_gap_without_the_coupling_eV": 1.82, "r²SCAN_gap_with_the_coupling_eV": 1.57, "valence_top_at": "Γ", "conduction_bottom_at": "M", "valence_spin_splitting_meV": 0, "valence_spin_splitting_coefficient_α_eV_Å": 0, "conduction_spin_splitting_meV": 0, "conduction_spin_splitting_coefficient_α_eV_Å": 0}, "ground_state": {"method": "r²SCAN", "program": "dft", "energy_above_hull_meV_per_atom": 41, "magnetic_order": "none"}, "notes_on_the_results": {"notes": ["Without the coupling, the conduction edge at M has three levels within 895 meV. With it, the second pair of levels there lies 678 meV higher than the first, and the third 1.10 eV higher. The closest fit to one threefold level has a split-off energy of 540 meV. That doesn't count as a value, since levels so far apart may be unrelated, and fit by chance.", "Without the coupling, the valence edge isn't a threefold level that lies clear of the other bands, so it gets no split-off energy."]}, "run_times": {"this_property": ["r²SCAN+SOC single point with band energies (18 atoms, 48 k-points, with a search for the band edges over many further k-points): 13 s on 16 vCPUs (AMD EPYC)."]}}